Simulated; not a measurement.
{"formula": "Ba7I2Cl12", "space_group": "P-6", "property": "orbital make-up of the electronic states", "method": {"name": "r²SCAN+rVV10, with Löwdin's projections of the states", "program": "our DFT code", "known_error": "In our tests on 61 crystals, our DFT code and VASP agreed within 0.05 eV on a centre and 1 point on a share nine times in ten, but another choice of orbitals often changes a share by 10 to 60% of itself, and typically moves a centre by 0.1 eV, or by 0.3 for an early metal's d and 0.7 for a metal's p."}, "notes": ["Our DFT code projects the states on free atoms' orbitals, made orthogonal by Löwdin's method, and our own script averages over energy, so counts and shares are approximate.", "A shell's centre is the mean energy of the middle 80% of its filled states, over all its element's atoms, and its marks are the means around their 10% and 90% points. Its count includes its share of the bonds, so a formally empty shell has one too.", "Energies are from the valence-band top, and states are counted down to −17 eV. A shell may have gaps between its marks, so its centre is a mean and needn't be a level. Weight in a distant band can pull a mark far out, and the centre too.", "The shares of the highest filled and the lowest empty state are means over any states that are degenerate with them. Those within 0.3 eV can differ, since a flatter band nearby can outweigh that state.", "The rest of the states lies in shells that aren't named, such as most elements' outer s, or in no orbital, as between the atoms. Most metals' empty p shells aren't projected on, so their neighbours' counts and shares take in part of that weight.", "The empty d shell of Ba is projected on for the shares, and not for the counts.", "The d shell of Ba is wide enough to take in part of the neighbours' states, so its weight in the filled states can be too high.", "These states are calculated without spin–orbit coupling, which would split Ba 5p and I 5p.", "The remaining notes are on the crystal's structure and ground state.", "The gap of a halide in r²SCAN+rVV10 is typically 25 to 35% too narrow, by our tests.", "With spin–orbit coupling a gap in r²SCAN+rVV10 is usually too narrow, so it needn't be nearer the real one than the gap without."], "structure": {"cell": {"a": 12.523, "c": 4.772}, "sites": [["Ba", "1a", 0, 0, 0], ["Ba", "3j", 0.4115, 0.1186, 0], ["Ba", "3k", 0.1206, 0.711, 0.5], ["I", "1c", "1/3", "2/3", 0], ["I", "1f", "2/3", "1/3", 0.5], ["Cl", "3j", 0.1187, 0.2774, 0], ["Cl", "3j", 0.4336, 0.3736, 0], ["Cl", "3k", 0.05, 0.4367, 0.5], ["Cl", "3k", 0.2196, 0.1237, 0.5]], "relaxed_in": "r²SCAN+rVV10", "starting_structure": "a calculated one from the Alexandria database"}, "values": {"filled_shells": {"Ba 5p": {"electrons_per_atom": 6.0, "centre_eV": -10.96, "lower_mark_eV": -11.3, "upper_mark_eV": -10.5}, "I 5p": {"electrons_per_atom": 5.7, "centre_eV": -0.4, "lower_mark_eV": -1.6, "upper_mark_eV": -0.1}, "Cl 3p": {"electrons_per_atom": 5.8, "centre_eV": -1.6, "lower_mark_eV": -2.5, "upper_mark_eV": -0.8}}, "shares_within_0.3_eV_of_the_valence_band_top_percent": {"I 5p": 75, "Cl 3p": 19, "Ba 5d": 4, "the rest": 2}, "shares_within_0.3_eV_of_the_conduction_band_bottom_percent": {"Ba 5d": 81, "Cl 3p": 2, "the rest": 17}, "shares_of_the_highest_filled_state_percent": {"I 5p": 78, "Cl 3p": 18, "Ba 5d": 3, "the rest": 1}, "shares_of_the_lowest_empty_state_percent": {"Ba 5d": 81, "Cl 3p": 1, "the rest": 18}}, "ground_state": {"method": "r²SCAN+rVV10", "program": "our DFT code", "energy_above_hull_meV_per_atom": 2, "magnetic_order": "none"}, "notes_on_the_results": {"notes": ["The highest energy at which Ba 5p holds most of the states is −10.47 eV, with no empty range between that and the next filled states."]}, "run_times": {"this_property": ["Our DFT code, r²SCAN+rVV10 single point with density of states, 2 runs (21 atoms, 54 k-points, 300-point k-mesh for the density of states): 84 to 95 s each on 16 vCPUs (Intel Xeon).", "Of these, the runs added for the analysis of the shells (methods run: r²SCAN+rVV10) used 22 vCPU-minutes.", "Of these, the runs added for the analysis of the band edges (methods run: r²SCAN+rVV10) used 25 vCPU-minutes.", "A calculation may also rest on runs that weren't added for it."]}}